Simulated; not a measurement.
{"formula": "Sr2GeO4", "space_group": "Fddd", "property": "point defect", "of": {"defect": "O vacancy"}, "method": {"name": "DD-RSH-CAM supercell at one k-point, with the atoms held where r²SCAN left them after a search in PBEsol, and corrected for its size", "program": "VASP 6.6.1, with our DFT code for the band gap and the permittivities, and pydefect 0.10.1 for the correction", "known_error": "Seven anion vacancies' levels were 0.2 eV from measured ones on average."}, "notes": ["Charges from +2 to 0 were calculated, in a supercell of 56 atoms whose images lie 10.5 Å apart. There, at one mean-value k-point, away from Γ, VASP relaxed six defect structures with PBEsol, and then, with r²SCAN, the best at each charge that the defect held. A relaxation stops, often at its first step in the second functional, once it is predicted to gain under 4 meV more in the first or 8 meV in the second, and that gain is counted. One that runs out of steps may have up to 50 meV left. The size correction (after Kumagai and Oba) uses a static permittivity of 7.5 to 9.4 by axis.", "Only the nearest neighbours are listed, so longer bonds may be left out.", "In our tests on nine oxides of Zn, Cd or main-group metals, DD-RSH-CAM's gap was always wider than the measured one, by 0.7 eV on average. So this gap may be too wide, and levels may lie nearer one edge or both than is given.", "The remaining notes are on the crystal's structure and ground state.", "The gap in r²SCAN is typically 20 to 30% too narrow, by our tests."], "caution": "Some of these results are doubtful; see the notes after them.", "structure": {"origin_choice": 2, "cell": {"a": 6.574, "b": 10.463, "c": 13.05}, "sites": [["Sr", "16f", 0.125, 0.439, 0.125], ["Ge", "8a", 0.125, 0.125, 0.125], ["O", "32h", 0.0327, 0.2689, 0.4441]], "relaxed_in": "r²SCAN", "starting_structure": "a calculated one from the Alexandria database"}, "values": {"host_band_gap_eV": 7.31, "stable_charges": [2, 0], "further_charges_may_be_stable": true, "transition_levels": [{"charges": "+2/0", "above_valence_band_eV": 4.21, "below_conduction_band_eV": 3.1}]}, "ground_state": {"method": "r²SCAN", "program": "our DFT code", "energy_above_hull_meV_per_atom": 22, "magnetic_order": "none"}, "notes_on_the_results": {"notes": ["VASP then ran DD-RSH-CAM on three of the defect's structures and on the perfect cell, with the atoms held. Those are the states that were stable in r²SCAN or might become so, and the hybrid hasn't tested any other charge. The valence-band top is the perfect cell's highest level, moved by r²SCAN's step from its k-point to the true top, and the gap of 7.3 eV is DD-RSH-CAM's by our DFT code. DD-RSH-CAM's share of exact exchange falls from 100% at short range to 33% at long range, which is the inverse of the crystal's electronic permittivity, and is half way between at 0.3 Å.", "As the Fermi level rises through the gap, the defect's charge goes from +2 to 0. (+2/0) lies 4.21 eV above the valence-band top and 3.10 eV below the conduction-band bottom. It takes more than one electron at once (negative U), and there the charge +1 lies 0.22 eV higher. No negative state was found to be stable in the gap.", "Counting from the valence-band top, the study from r²SCAN's energies, in HSE06's gap of 5.2 eV, has (+2/0) at 2.48 eV. That puts (+2/0) 2.75 eV below HSE06's conduction-band bottom.", "At a charge of +2, one Ge atom nearby moves 1.0 Å away from the site, and then has 4 O at 1.75 to 1.92 Å. At a charge of 0, its nearest Ge (at first 1.77 Å away) moves about 0.3 Å inwards.", "At a charge of +1, DD-RSH-CAM leaves a force of 1.4 eV/Å, net of any in the perfect cell, on an atom of a localised state that misses being stable by 0.22 eV, so that state might gain up to some tenths of an eV by relaxing.", "No run was made at a negative charge, since the search stops where PBEsol shows no level of the defect's own for more electrons, so such a state isn't ruled out.", "The remaining notes are on the crystal's structure and ground state.", "The crystal lies 22 meV per atom above another structure of this formula, one from the Materials Project in space group Pna2_1."]}, "run_times": {"this_property": ["Our DFT code, r²SCAN DFPT permittivity and Born charges with their ground state (14 atoms, 45 k-points, further k-points of its own for the field's response): 12 s on 16 vCPUs (AMD EPYC).", "Our DFT code, RPA@r²SCAN dielectric matrix at one q-point with its ground state (14 atoms, 3 k-points, 936 empty bands, 150 eV screening cutoff): 23 s on 16 vCPUs (AMD EPYC).", "Our DFT code, DD-RSH-CAM single point (14 atoms, 3×3×3 k-mesh): 24 s on 16 vCPUs (AMD EPYC).", "Our DFT code, DD-RSH-CAM's screened stand-in single point with band energies (14 atoms, 3×3×3 k-mesh, bands at 2 k-points): 45 s on 16 vCPUs (AMD EPYC).", "Our DFT code, r²SCAN single point (14 atoms, 45 k-points): 10 s on 4 vCPUs (AMD EPYC).", "Our DFT code, HSE06 single point with band energies (14 atoms, 3×3×3 k-mesh, bands at 2 k-points): 27 s on 16 vCPUs (AMD EPYC).", "Our DFT code, r²SCAN single point with band energies (14 atoms, 5×5×5 k-mesh, bands at 4 k-points): 11 s on 4 vCPUs (AMD EPYC).", "Our DFT code, r²SCAN DFPT Γ-point phonons, permittivity and Born charges with their ground state (14 atoms, 45 k-points, further k-points of its own for the field's response): 28 s on 16 vCPUs (AMD EPYC).", "pydefect, finite-size charge corrections, 8 runs: 2 to 3 s each on 4 vCPUs (AMD EPYC), summing to 18 s.", "Its runs, timed or not, include those on the perfect crystal, and the semilocal search for the defect's structures."]}}